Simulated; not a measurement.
{"formula": "Cu3PtO6", "space_group": "P1", "property": "electric field gradients and quadrupole couplings", "method": {"name": "r²SCAN+U (U = 3 eV on Cu)", "program": "dft", "known_error": "In our tests on 74 crystals, none a known magnet or with a U, 83 quadrupole couplings lay typically 10% from the measured ones, but small ones can be far off, and in four salts with nearly degenerate d orbitals Fe's Mössbauer splittings were mostly 1.6 to 3 times too large."}, "notes": ["The gradients are for atoms at rest. Vzz is the tensor's principal value of largest size. A coupling is the size of eQVzz/h, for the isotope's tabulated quadrupole moment Q (Stone, IAEA, INDC(NDS)-0833, 2021). A site's number counts its element's sites in the structure's order.", "Spin–orbit coupling is left out, which can move the gradients at and beside Pt. In our tests it moved some heavy elements' by next to nothing, and Bi's in Bi₂Se₃ by over half.", "The gradients are those of the magnetic state, whose order, uneven filling of the orbitals or slight distortion can give a site a gradient or an asymmetry that the structure's symmetry forbids. Where it makes a site's atoms differ, the largest is given. An NQR line leaves out the hyperfine field of that order, which would split it.", "The remaining notes are on the crystal's structure and ground state.", "r²SCAN+U can choose the wrong magnetic order, or give one to a crystal that really has none.", "With a U, an order of the d orbitals can distort a crystal far more than it really does."], "caution": "Some of these results are doubtful; see the notes after them.", "structure": {"cell": {"a": 4.984, "b": 5.082, "c": 5.289, "alpha": 62.71, "beta": 89.05, "gamma": 61.84}, "sites": [["Cu", "1a", 0, 0, 0], ["Cu", "1a", 0.2034, 0.591, 0.6034], ["Cu", "1a", 0.724, 0.5553, 0.1443], ["Pt", "1a", 0.5172, 0.9666, 0.5387], ["O", "1a", 0.1286, 0.0646, 0.3224], ["O", "1a", 0.2856, 0.1154, 0.8015], ["O", "1a", 0.4279, 0.4491, 0.3285], ["O", "1a", 0.591, 0.4959, 0.8108], ["O", "1a", 0.8067, 0.7837, 0.3171], ["O", "1a", 0.9111, 0.7759, 0.8218]], "relaxed_in": "r²SCAN+U (U = 3 eV on Cu)", "starting_structure": "a calculated one from the Alexandria database"}, "values": {"sites": {"Cu1": {"Vzz_1e21_V_per_m2": -13.6, "asymmetry": 0.37, "Vzz_axis": "towards a neighbouring O", "isotope": "63Cu", "quadrupole_coupling_size_MHz": 72.6, "highest_NQR_line_MHz": 37.1}, "Cu2": {"Vzz_1e21_V_per_m2": 1.35, "asymmetry": 0.29, "Vzz_axis": "towards a neighbouring O", "isotope": "63Cu", "quadrupole_coupling_size_MHz": 7.17, "highest_NQR_line_MHz": 3.63}, "Cu3": {"Vzz_1e21_V_per_m2": -15.2, "asymmetry": 0.41, "Vzz_axis": "towards a neighbouring O", "isotope": "63Cu", "quadrupole_coupling_size_MHz": 80.8, "highest_NQR_line_MHz": 41.5}, "Pt": {"Vzz_1e21_V_per_m2": null}, "O1": {"Vzz_1e21_V_per_m2": 7.92, "asymmetry": 1.0, "isotope": "17O", "quadrupole_coupling_size_MHz": 4.91, "highest_NQR_line_MHz": 1.3}, "O2": {"Vzz_1e21_V_per_m2": -8.73, "asymmetry": 0.91, "isotope": "17O", "quadrupole_coupling_size_MHz": 5.41, "highest_NQR_line_MHz": 1.45}, "O3": {"Vzz_1e21_V_per_m2": -7.32, "asymmetry": 0.92, "isotope": "17O", "quadrupole_coupling_size_MHz": 4.53, "highest_NQR_line_MHz": 1.21}, "O4": {"Vzz_1e21_V_per_m2": 6.87, "asymmetry": 0.96, "isotope": "17O", "quadrupole_coupling_size_MHz": 4.25, "highest_NQR_line_MHz": 1.13}, "O5": {"Vzz_1e21_V_per_m2": -6.46, "asymmetry": 0.99, "isotope": "17O", "quadrupole_coupling_size_MHz": 4.0, "highest_NQR_line_MHz": 1.06}, "O6": {"Vzz_1e21_V_per_m2": -6.88, "asymmetry": 0.97, "isotope": "17O", "quadrupole_coupling_size_MHz": 4.26, "highest_NQR_line_MHz": 1.13}}}, "ground_state": {"method": "r²SCAN+U", "program": "dft", "energy_above_hull_meV_per_atom": 102, "magnetic_order": "antiferromagnetic", "kind_of_order_is_decided_in_this_method": false}, "notes_on_the_results": {"notes": ["In 10²¹ V/m², Vzz comes out as −4.15 (asymmetry 0.67) at Pt. That isn't given as a value, since it's what is left of large parts that cancel, on which our codes have disagreed.", "By Löwdin's projections, Cu1's d orbitals hold 9.22 electrons, and dxy + dx²−y² − (dxz + dyz)/2 − dz² is −0.45, with z along the axis of Vzz; Cu2's d orbitals hold 9.10 electrons, and dxy + dx²−y² − (dxz + dyz)/2 − dz² is +0.03, with z along the axis of Vzz; Cu3's d orbitals hold 9.24 electrons, and dxy + dx²−y² − (dxz + dyz)/2 − dz² is −0.49, with z along the axis of Vzz. These counts move charge from anions to cations, so they compare only between sites with like neighbours, and to about 0.03 electron. A positive imbalance makes Vzz more positive, but uneven p orbitals, which aren't counted, often outweigh it.", "At O1, O2, O3, O4, O5 and O6, a coarser mesh of k-points may change the gradient by up to a quarter, or by 0.04 × 10²¹ V/m² where it is small.", "Where the asymmetry is near 1, Vzz's sign and axis say little.", "The remaining notes are on the crystal's structure and ground state.", "The crystal's relaxation began in space group R3 with 10 atoms in the primitive cell, and didn't keep that symmetry.", "The magnetic order is undecided, since the lowest states are too close to rank with confidence.", "Against the structure on which the magnetic orders were first compared, the lowest one's relaxation strains the crystal by up to 4.9% and shifts atoms by up to 0.11 Å.", "The electrons with a U may settle in several states, and this is the lowest that a search found in this cell.", "The crystal comes out as a metal with its U, which suits insulators: a U favours moments, and an order of charges or orbitals that would open a gap can be missed.", "Spin–orbit coupling takes the ground state's density of states at the Fermi level from 0.15 to 0.22 per eV per atom."]}, "run_times": {"this_property": ["r²SCAN+U single point with electric field gradients, 2 runs (20 atoms, spin-polarised): 3.9 min (450 k-points) and 35 min (1,008 k-points) on 16 vCPUs (AMD EPYC).", "r²SCAN+U single point (20 atoms, 500 k-points, spin-polarised): 5.1 min on 16 vCPUs (AMD EPYC).", "Together these used 12 vCPU-hours."]}}